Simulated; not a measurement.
{"material": "amorphous SiO₂/largely crystalline HfO₂ with an oxide layer of 75% Sc and 25% Nb", "family": "dipole layers between amorphous silica and largely crystalline hafnia", "design": {"dopant": "Sc", "codopant": "Nb", "share": 25}, "added_cations_1e14_per_cm2": {"Nb": 1.81, "Sc": 5.44}, "method": "Learned potentials made this structure. NEP89 quenched the two films, and PET-MAD relaxed them, and then, with every mass set to 25 u, melted the middle of the stack at 5000 K, held it at 3200 K for 4.5 ps, cooled it to 1400 K in 9 ps and then to 100 K, and relaxed it. r²SCAN at 500 eV (PAW, Γ point, dipole correction) then relaxed it for up to 12 steps, towards 0.12 eV/Å. Atoms tagged 0 stayed where the potentials put them, and those tagged 2 moved as one body. The undoped stacks' and crystalline oxides' values were calculated beforehand in the DFT code, with the same PAW files. A threshold shift is the vacuum step of a blank, which is the same stack with a layer of HfO₂, less this stack's.", "check_against_measurements": "This method missed its check: for six elements, differences between mean shifts were 0.32 V off, where 0.25 was allowed and predicting no change gives 0.44. That supports a large change's direction, and not its size. The other quantities are unchecked. No measured shift was compared for Nb. Measured with Sc alone, in other stacks: −0.05 V for a whole film of its oxide, with fixed charge taken out (Adachi et al., ECS Transactions 11(4), 157, 2007).", "limits": "There is no silicon channel, gate metal or fixed charge, and the layer was put at the interface by hand. The potentials have no explicit long-range electrostatics. PET-MAD's energies favour large dipoles more than r²SCAN's do, so it probably exaggerates differences between layers. The slab's free faces can set its gap. The melt's height is fixed by an assumed volume for each oxide, which the added thickness mostly repeats.", "note": "This is one small glass. Its step scatters from glass to glass by 0.6 to 1.2 V, depending on the layer, so only the mean of many is a prediction. A state's shares are as the DFT code divides it among the atoms, and another division would give other shares.", "zero_of_the_shifts": "The blank only adds HfO₂ to HfO₂, which should shift nothing, yet its vacuum step lies 0.26 ± 0.05 V from that of the stack with no layer, for an unknown cause. So the zero of these shifts is unsure by about that much, and those from the blank were mostly more negative than the measured ones. This layer's mean shift is negative from the blank and positive from the stack with no layer, so the calculation doesn't show which way it moves a threshold.", "threshold_shift_of_all_cells_V": {"mean": -0.209, "standard_error": 0.058, "cells": 128, "mean_from_the_stack_with_no_layer": 0.055}, "r2SCAN": {"vacuum_step_hafnia_less_silica_eV": -0.858, "slab_gap_eV": 3.71, "highest_filled_state_shares": {"Si": 0.0, "O": 0.94, "Hf": 0.05, "Nb": 0.0, "Sc": 0.0}, "lowest_empty_state_shares": {"Si": 0.01, "O": 0.28, "Hf": 0.04, "Nb": 0.46, "Sc": 0.22}, "threshold_shift_V": -1.284, "largest_force_left_eV_per_angstrom": 0.115, "dopants": {"Nb": {"effective_coordination_number": 3.93, "oxygen_bond_angstrom": 1.857, "share_of_its_oxygens_on_Si": 0.25, "share_of_its_oxygens_on_Hf": 0.38}, "Sc": {"effective_coordination_number": 5.1, "oxygen_bond_angstrom": 2.097, "share_of_its_oxygens_on_Si": 0.56, "share_of_its_oxygens_on_Hf": 0.36}}, "Si_O_Si_bridges": 40, "oxygens_on_one_Si": 17, "O_O_bonds": 0}, "structure_from_the_learned_potentials": {"cell_angstrom": [10.5, 10.5, 29.0], "elements": "Si Si O O O Si O Si Si O O Si O O Si O O O O O O Si O O Si Si Si Si O O O Si O O O O Si O Si O O O O O Si O O O Si O O Si O Si O O Si O O O Si O Si O O O O O Si O Si O Hf O Hf O O O O O O O O O Hf Hf Hf Hf O O O O O O O Hf Hf Hf O O O O O Hf Hf O O O O Hf O Hf O O O Hf O Hf Hf O Hf O O Hf O O O O Hf Hf Hf O Hf O O O O O Hf O Hf O O O Nb O O O O O Sc O O Sc O Nb O O O O Sc Sc Sc O O Sc", "tags": "1101001110111000010010110100001001100010000000110111110001011111001110111111111111212121212221121122212222212222121221221212122121211121211112221111111111111111111111", "positions_angstrom": [[6.91, 2.212, 17.187], [5.78, 7.524, 9.519], [6.332, 1.3, 5.144], [3.058, 5.334, 12.172], [5.314, 8.679, 8.352], [4.929, 1.329, 5.998], [5.737, 1.121, 12.379], [7.992, 2.874, 10.113], [0.052, 10.34, 11.571], [9.841, 3.925, 6.871], [6.662, 3.124, 10.994], [7.277, 9.081, 17.776], [9.338, 3.007, 10.997], [1.359, 10.039, 5.391], [8.41, 9.022, 7.338], [3.289, 8.158, 5.571], [5.456, 6.79, 6.367], [5.671, 9.346, 17.895], [3.045, 9.826, 7.584], [9.927, 9.384, 6.909], [4.393, 6.611, 9.942], [8.284, 3.799, 7.333], [1.268, 3.547, 11.41], [9.407, 7.061, 15.979], [10.483, 0.13, 6.036], [0.898, 7.724, 12.41], [7.74, 1.018, 5.918], [6.879, 6.454, 7.062], [4.402, 2.863, 6.078], [0.426, 1.409, 6.906], [0.557, 1.026, 10.595], [3.821, 6.833, 6.35], [3.861, 0.31, 5.308], [7.549, 1.894, 15.777], [8.3, 0.176, 13.9], [8.003, 7.577, 6.733], [0.567, 2.962, 7.297], [3.082, 6.84, 7.828], [0.32, 2.628, 10.462], [7.867, 2.301, 6.905], [8.279, 9.181, 8.93], [9.19, 0.723, 5.165], [6.716, 6.516, 8.681], [3.444, 5.372, 5.724], [4.472, 10.071, 8.357], [1.948, 3.514, 6.723], [9.886, 2.358, 14.661], [4.129, 0.071, 9.881], [2.856, 9.693, 5.954], [10.452, 7.995, 13.69], [5.077, 3.513, 13.256], [3.361, 5.773, 8.971], [6.232, 7.789, 11.02], [8.411, 1.738, 14.406], [8.104, 3.951, 8.925], [0.556, 2.949, 8.916], [3.469, 4.04, 6.673], [8.904, 10.19, 11.325], [7.447, 10.14, 6.7], [3.276, 1.033, 12.028], [6.228, 2.694, 12.53], [0.592, 8.862, 11.248], [1.704, 5.119, 11.343], [0.601, 6.217, 11.801], [3.98, 4.497, 8.178], [5.157, 0.792, 7.532], [2.039, 5.419, 9.776], [6.503, 10.265, 10.579], [4.653, 0.232, 11.431], [7.414, 4.981, 6.637], [7.957, 10.395, 9.964], [4.776, 9.366, 12.311], [7.661, 6.987, 19.785], [6.373, 5.36, 19.96], [3.921, 1.993, 18.999], [7.252, 8.147, 13.931], [8.668, 5.329, 19.07], [1.848, 3.711, 17.182], [7.869, 9.658, 16.432], [4.125, 0.154, 19.585], [7.794, 1.704, 18.492], [9.449, 2.776, 20.098], [2.401, 9.47, 23.847], [5.906, 8.013, 20.247], [2.399, 2.786, 22.322], [0.621, 3.701, 15.572], [5.898, 8.034, 22.327], [4.359, 10.308, 16.577], [4.149, 6.631, 21.841], [5.66, 2.949, 20.142], [9.4, 9.466, 23.852], [7.649, 9.153, 22.035], [2.398, 1.41, 23.794], [9.482, 7.669, 20.228], [2.452, 7.89, 12.775], [4.151, 0.12, 23.419], [0.812, 7.256, 19.481], [7.561, 3.643, 19.519], [2.399, 6.66, 23.797], [0.649, 9.153, 22.032], [0.652, 6.632, 21.84], [2.249, 2.703, 19.96], [0.649, 3.903, 22.029], [5.899, 2.786, 22.322], [7.65, 0.119, 23.42], [2.397, 4.218, 23.848], [7.648, 6.633, 21.841], [5.406, 1.575, 17.275], [4.148, 1.382, 21.838], [7.65, 5.37, 23.42], [0.652, 1.381, 21.836], [9.4, 2.785, 22.321], [0.135, 1.468, 18.063], [5.901, 4.214, 23.851], [4.962, 8.676, 15.483], [4.149, 5.37, 23.422], [7.651, 1.381, 21.837], [4.211, 8.728, 19.371], [0.65, 5.369, 23.419], [9.4, 6.656, 23.794], [9.372, 0.63, 19.371], [4.15, 3.904, 22.034], [1.309, 5.295, 19.408], [9.4, 8.035, 22.326], [3.064, 9.15, 17.571], [4.152, 9.156, 22.03], [9.399, 1.405, 23.79], [6.975, 3.806, 17.574], [2.4, 8.036, 22.324], [1.299, 10.292, 17.473], [0.65, 0.12, 23.418], [3.989, 6.597, 18.78], [4.488, 5.121, 20.056], [1.418, 7.01, 17.508], [5.899, 9.464, 23.856], [2.411, 8.125, 20.225], [9.4, 4.216, 23.849], [7.624, 2.66, 13.33], [2.929, 5.526, 17.344], [7.432, 7.437, 17.843], [0.651, 3.511, 18.868], [5.9, 1.404, 23.789], [7.65, 3.904, 22.032], [5.897, 6.655, 23.797], [5.883, 7.162, 14.863], [3.179, 0.233, 14.861], [5.048, 6.352, 13.411], [4.018, 5.732, 15.742], [2.234, 2.886, 14.264], [8.048, 9.65, 19.086], [3.701, 4.714, 13.967], [8.138, 1.394, 9.413], [9.86, 4.163, 17.046], [9.006, 8.99, 14.986], [0.413, 9.456, 15.945], [2.286, 1.14, 13.575], [1.372, 5.425, 15.028], [6.863, 5.885, 15.681], [2.881, 1.163, 17.409], [0.626, 0.32, 13.037], [0.755, 7.316, 15.556], [6.9, 9.558, 12.502], [8.378, 5.635, 16.956], [4.012, 4.106, 18.447], [0.302, 9.596, 19.022], [4.182, 7.37, 11.978]]}, "structure_after_r2SCAN": {"cell_angstrom": [10.5, 10.5, 29.0], "elements": "Si Si O O O Si O Si Si O O Si O O Si O O O O O O Si O O Si Si Si Si O O O Si O O O O Si O Si O O O O O Si O O O Si O O Si O Si O O Si O O O Si O Si O O O O O Si O Si O Hf O Hf O O O O O O O O O Hf Hf Hf Hf O O O O O O O Hf Hf Hf O O O O O Hf Hf O O O O Hf O Hf O O O Hf O Hf Hf O Hf O O Hf O O O O Hf Hf Hf O Hf O O O O O Hf O Hf O O O Nb O O O O O Sc O O Sc O Nb O O O O Sc Sc Sc O O Sc", "tags": "1101001110111000010010110100001001100010000000110111110001011111001110111111111111212121212221121122212222212222121221221212122121211121211112221111111111111111111111", "positions_angstrom": [[6.922, 1.773, 17.2], [5.787, 7.515, 9.52], [6.332, 1.3, 5.144], [3.081, 5.172, 12.188], [5.314, 8.679, 8.352], [4.929, 1.329, 5.998], [5.817, 1.001, 12.389], [8.0, 2.867, 10.128], [0.026, 10.208, 11.53], [9.841, 3.925, 6.871], [6.728, 3.107, 11.092], [7.275, 8.639, 17.813], [9.372, 2.931, 10.974], [1.359, 10.039, 5.391], [8.41, 9.022, 7.338], [3.289, 8.158, 5.571], [5.456, 6.79, 6.367], [5.666, 8.868, 17.935], [3.045, 9.826, 7.584], [9.927, 9.384, 6.909], [4.393, 6.614, 9.939], [8.284, 3.799, 7.333], [1.329, 3.399, 11.382], [9.401, 6.656, 15.959], [10.483, 0.13, 6.036], [0.869, 7.557, 12.369], [7.74, 1.018, 5.918], [6.879, 6.454, 7.062], [4.402, 2.863, 6.078], [0.426, 1.409, 6.906], [0.535, 0.903, 10.546], [3.821, 6.833, 6.35], [3.861, 0.31, 5.308], [7.536, 1.477, 15.775], [8.331, -0.176, 13.914], [8.003, 7.577, 6.733], [0.567, 2.962, 7.297], [3.082, 6.84, 7.828], [0.343, 2.52, 10.44], [7.867, 2.301, 6.905], [8.279, 9.181, 8.93], [9.19, 0.723, 5.165], [6.716, 6.516, 8.681], [3.444, 5.372, 5.724], [4.472, 10.071, 8.357], [1.948, 3.514, 6.723], [9.934, 1.941, 14.741], [4.149, 0.027, 9.888], [2.856, 9.693, 5.954], [10.5, 7.729, 13.716], [5.189, 3.345, 13.358], [3.362, 5.77, 8.972], [6.311, 7.677, 11.02], [8.446, 1.378, 14.433], [8.104, 3.951, 8.925], [0.556, 2.949, 8.916], [3.469, 4.04, 6.673], [8.868, 10.154, 11.314], [7.447, 10.14, 6.7], [3.371, 0.821, 12.082], [6.328, 2.543, 12.599], [0.436, 8.679, 11.228], [1.739, 4.977, 11.339], [0.6, 6.034, 11.794], [3.98, 4.497, 8.178], [5.157, 0.792, 7.532], [2.069, 5.363, 9.788], [6.457, 10.144, 10.585], [4.789, 0.091, 11.42], [7.414, 4.981, 6.637], [7.908, 10.373, 9.979], [4.858, 9.217, 12.325], [7.652, 6.488, 19.816], [6.358, 4.87, 20.017], [3.947, 1.535, 19.044], [7.27, 7.812, 13.904], [8.654, 4.852, 19.081], [1.858, 3.293, 17.191], [7.821, 9.213, 16.446], [4.127, -0.312, 19.598], [7.834, 1.272, 18.486], [9.462, 2.317, 20.129], [2.408, 8.966, 23.877], [5.913, 7.534, 20.275], [2.406, 2.282, 22.352], [0.662, 3.334, 15.582], [5.905, 7.53, 22.358], [4.365, 9.881, 16.626], [4.156, 6.127, 21.872], [5.67, 2.452, 20.165], [9.407, 8.962, 23.882], [7.656, 8.649, 22.065], [2.405, 0.906, 23.824], [9.473, 7.19, 20.254], [2.44, 7.797, 12.615], [4.158, -0.384, 23.449], [0.805, 6.786, 19.52], [7.561, 3.176, 19.541], [2.406, 6.156, 23.827], [0.656, 8.649, 22.062], [0.659, 6.128, 21.871], [2.266, 2.253, 19.992], [0.656, 3.399, 22.059], [5.906, 2.282, 22.352], [7.657, -0.385, 23.45], [2.404, 3.714, 23.878], [7.655, 6.129, 21.871], [5.43, 1.114, 17.317], [4.155, 0.878, 21.868], [7.657, 4.866, 23.451], [0.659, 0.877, 21.866], [9.406, 2.281, 22.352], [0.153, 1.03, 18.103], [5.908, 3.71, 23.881], [4.982, 8.305, 15.486], [4.156, 4.866, 23.453], [7.658, 0.877, 21.867], [4.217, 8.263, 19.408], [0.657, 4.865, 23.45], [9.407, 6.152, 23.825], [9.391, 0.184, 19.414], [4.157, 3.4, 22.064], [1.346, 4.836, 19.426], [9.406, 7.531, 22.356], [3.069, 8.702, 17.607], [4.16, 8.652, 22.06], [9.406, 0.901, 23.82], [6.955, 3.361, 17.6], [2.408, 7.532, 22.355], [1.315, 9.859, 17.541], [0.657, -0.384, 23.448], [3.992, 6.135, 18.824], [4.471, 4.642, 20.092], [1.408, 6.56, 17.54], [5.906, 8.96, 23.886], [2.41, 7.638, 20.256], [9.407, 3.712, 23.879], [7.735, 2.393, 13.382], [2.953, 5.103, 17.381], [7.46, 6.997, 17.882], [0.67, 3.058, 18.887], [5.908, 0.9, 23.819], [7.657, 3.4, 22.062], [5.904, 6.151, 23.827], [5.939, 6.818, 14.878], [3.198, -0.129, 14.894], [5.025, 6.131, 13.426], [4.046, 5.382, 15.784], [2.293, 2.557, 14.288], [8.059, 9.233, 19.101], [3.704, 4.455, 13.986], [8.036, 1.375, 9.43], [9.886, 3.78, 17.046], [9.018, 8.613, 15.012], [0.396, 9.039, 16.024], [2.351, 0.816, 13.597], [1.412, 5.061, 15.026], [6.882, 5.482, 15.658], [2.888, 0.73, 17.463], [0.654, 0.116, 12.986], [0.752, 6.931, 15.593], [6.952, 9.257, 12.501], [8.377, 5.216, 16.954], [4.016, 3.651, 18.472], [0.315, 9.16, 19.084], [4.207, 7.226, 12.015]]}, "run_times": ["melt and quench of 2 cells with the learned potential PET-MAD, 64 runs (166 atoms): 2,977 to 4,756 s each on 4 vCPUs (AMD EPYC, Intel Xeon).", "r²SCAN relaxation, 128 runs (166 atoms): 106 to 1,069 s each on 16 vCPUs (AMD EPYC, Intel Xeon).", "HSE06 single point, 4 runs (166 atoms): 467 to 502 s each on 16 vCPUs (AMD EPYC)."]}